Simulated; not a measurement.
{"formula": "CsLiSbCl6", "space_group": "P312", "property": "magnetic ground state among collinear orders", "method": {"name": "r²SCAN+rVV10", "program": "dft", "known_error": "On insulators without a U in our tests, it told rightly whether a magnet has a net moment or is an antiferromagnet in 124 of 135, missed measured ordered moments by 0.4 μB on average, and gave an order to 9 of 22 that really have none. Its competing phases and elements may have used any of our builds. Put on one zero, their energies agreed within 0.13 meV per atom in nine of ten, but about one magnetic run in fifty ended in another state."}, "notes": ["The moments are spins alone, and a site's is that within a sphere whose radius is about 0.4 of its atom's shortest bond.", "The values with spin–orbit coupling rest on a further run, with no atom moved and the spins started along c. All the others leave it out."], "caution": "Some of these results are doubtful; see the notes after them.", "values": {"magnetic_order": "antiferromagnetic", "kind_of_order_is_decided_in_this_method": false, "net_moment_μB_per_formula_unit": 0.0, "site_moments_μB": {"Sb": [0.19, -0.19], "Cl": [0.1, -0.1]}, "with_spin_orbit": {"sizes_of_spin_moments_μB": {"Sb": 0.19}}, "without_it_on_the_same_k_points": {"sizes_of_spin_moments_μB": {"Sb": 0.19}}, "list_of_orders": [{"order": "the ground state's order (spins opposed in none of the Sb–Sb pairs at 6.53 Å and all at 7.80 Å)", "energy_meV_per_magnetic_atom": -0.1}, {"order": "spins opposed in 2/3 of the Sb–Sb pairs at 6.53 Å and all at 7.80 Å", "energy_meV_per_magnetic_atom": 0.0}, {"order": "parallel spins", "energy_meV_per_magnetic_atom": 0}, {"order": "spins opposed in 2/3 of the Sb–Sb pairs at 6.53 Å and none at 7.80 Å", "energy_meV_per_magnetic_atom": 0.0}]}, "structure": {"cell": {"a": 6.533, "c": 7.801}, "sites": [["Cs", "1a", 0, 0, 0], ["Li", "1d", "1/3", "2/3", 0.5], ["Sb", "1f", "2/3", "1/3", 0.5], ["Cl", "6l", 0.3674, 0.0029, 0.6861]], "relaxed_in": "r²SCAN+rVV10", "starting_structure": "a calculated one from the Alexandria database"}, "ground_state": {"method": "r²SCAN+rVV10", "program": "dft", "energy_above_hull_meV_per_atom": 94}, "notes_on_the_results": {"notes": ["By their coarse meshes of k-points, the list's energies can be several meV off.", "The magnetic order is undecided, since the lowest states are too close to rank with confidence. One of them has a net moment of 1.0 μB per formula unit, and the values are for another. Spins are parallel out to 5.08 Å, and opposed in all of the Cl–Cl pairs at 5.20 Å and in all at 5.44 Å. The spins form (001) layers 1.4 to 4.9 Å apart, three up and three down. With its spins parallel, the net moment is 1.00 μB per formula unit, which counts the spin outside the spheres too.", "This is the lowest state found from five collinear starts. The list's distances and energies, per Sb or Cl atom, are from rougher runs with fewer k-points, on the structure relaxed from parallel spins. With the full k-points, and relaxed only where that promised a gain, this state lies 0.1 meV per Sb or Cl atom below parallel spins. Relaxing this order promised next to no gain, so its structure is the one to which the parallel start relaxed. The gap depends on the order: in r²SCAN+rVV10 and on the same k-points, another state, with a net moment of 1.0 μB per formula unit, has a gap that is 0.12 eV narrower. The list leaves out the state without moments, which lies at +13.6.", "In r²SCAN+rVV10, a gap as narrow as this crystal's is often half the real one, or less.", "By the formula's charges, its Sb has a partly filled s shell, so in the real crystal those ions may split into two valences, and have no moments. In our tests the lowest forms of BaBiO₃, SrBiO₃ and BiO₂ had two Bi sites and no moments."]}}